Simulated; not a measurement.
{"film": "amorphous InGaZnO₄ of low density (4.75 g/cm³)", "defect": "an oxygen vacancy", "method": "Plane-wave PAW DFT in VASP 6.6.1, with the potentials In_d, Ga_d_GW, Zn, O and H, at 450 eV, in a periodic amorphous cell of about 72 metal atoms, made self-consistent at the one k-point (¼, ¼, ¼). Each run begins with a rough one in PBEsol, which in a charged cell gives a BRMIX warning, as it starts from neutral atoms. Every run is a single point at a structure that r²SCAN relaxed in our DFT code, in a cell that a learned potential had quenched. A defect's structure is a minimum from a search about one site. It needn't be the lowest there, nor its charge the stable one. The cell has one defect for about 100 O, and a uniform background cancels any charge. Its O are matched to the perfect film's by the least movement, which also names any vacant site, and a distance from the defect is from the nearest of that site and its H. r²SCAN and LAK are meta-GGAs, and HSE06 is a screened hybrid. A quadrupole coupling, as NMR sees it, is C_Q = eQV_zz/h, where V_zz is the largest principal value in size of the electric field gradient at the nucleus, with the atoms at rest and no spin. η is that tensor's asymmetry, from 0 to 1, and near 1 the sign of C_Q means little. Q is 2.85783 for ²H, −25.58 for ¹⁷O, 772 for ¹¹⁵In, 107 for ⁷¹Ga and 122 for ⁶⁷Zn, in mb (Pyykkö, Mol. Phys. 116, 1328, 2018), the last good to 8%. The cores are frozen, so their polarisation is left out. The atoms described are any H, any hydroxyl's O, the nearest metal to any H on metal and, where electrons are trapped, the nearby metal or pair of metals whose spheres gain most s electrons in r²SCAN. Beside an H, those must also match the metals that hold the electrons in our DFT code. If that leaves no O or no metal, the most changed one is added, which is that within 4 Å whose 1s level the defect moves most, up or down. In, Ga and Zn count as bonded to O within 2.65, 2.35 and 2.5 Å, and to H within 2.45, 2.2 and 2.25, and H to O within 1.3.", "film's_making": "The film is modelled by 8 cubic, periodic and stoichiometric cells of 168 atoms, with no surface and no hydrogen of their own. A learned potential cooled each from a melt, at 10 K/ps from 1,900 to 700 K, in a swollen box that it then released, which left it less dense, with wider voids. r²SCAN relaxed the cells to zero pressure, though a cube keeps a shear stress of about 1 GPa, and aged them: it put a vacancy (neutral, and +2) or a proton at each O, or a hydride beside each metal atom, relaxed, undid that and relaxed again, and kept any form that was over 0.04 eV lower with no O–O or metal–metal bond. A wider search can still find lower ones. A sputtered or ALD film isn't made so, and its structure may differ.", "known_errors": "Against PySCF's r²SCAN with all electrons in 11 small molecules, the gradients at In, Ga and Zn were on average 10 to 12% too small with the usual potentials, and 2 to 4% with semicore ones, which free the next s and p shells. With either they were about 4% too small at O, and 3% too large at H. In four cells of amorphous InGaZnO₄, semicore potentials raised In's by 10%, Ga's by 9% and Zn's by 4%. No value here is corrected for that. In five defects' cells with the usual potentials, a cutoff of 600 eV or four k-points moved an element's in r²SCAN by under 1% on average. No larger cell was tried, and no second code has repeated a film.", "lab_check": "Against seven measured couplings of Zn, Ga and O in crystalline oxides and hydroxides, r²SCAN's median miss was 20%, which misses our bar of 15%, LAK's 20% and HSE06's 18%. r²SCAN's were 20 to 26% too small at three Ga, 43% at the one Zn, and up to 17% too large at three O. With semicore potentials, which we tried afterwards, its median miss was 18%. We found none at In or H, or in a film.", "series": "Quadrupole couplings: oxygen vacancies in amorphous InGaZnO₄ of low density (4.75 g/cm³)", "cell": {"name": "cell 3, site 119", "atoms_with_no_defect": "In24 Ga24 Zn24 O96", "side_Å": 13.65, "film's_density_g/cm³": 4.75}, "charge": "+2", "metals_about_the_vacant_site_in_the_perfect_film": "InZn3", "atoms_within_4_Å_of_the_defect_or_described_below,_by_their_numbers_in_this_cell,_xyz_in_Å": "the vacant site: 0.00 0.00 0.00; O 90: 1.33 0.43 -0.63; In 8: 0.78 -1.83 -0.32; Zn 69: -0.03 1.21 -1.63; Zn 55: -1.40 1.41 1.11; O 163: -0.12 1.12 2.41; O 118: 0.98 -1.79 1.78; O 85: -1.33 2.34 -0.73; O 144: -1.55 -2.28 0.43; O 129: 0.74 -1.41 -2.51; Zn 70: 1.43 -0.13 2.77; Zn 59: 2.91 1.25 0.20; O 75: -3.13 0.77 0.59; Zn 63: -0.93 -2.23 2.24; O 78: 2.82 -1.94 -0.81; In 17: 2.61 -0.52 -2.32; O 76: -0.58 0.89 -3.39; O 138: 3.14 0.56 1.96; Zn 54: -0.73 -1.01 -3.72; O 115: 0.20 -3.76 -1.24", "nuclei": [{"nucleus": "¹⁷O of atom 85", "is": "the most changed O within 4 Å", "neighbours_(and_how_many_O_each_metal_has)": "Zn at 1.94 Å (3 O), Zn at 2.06 Å (3 O), In at 2.20 Å (5 O), In at 2.21 Å (5 O)", "from_the_defect_Å": 2.78, "in_the_perfect_film": "Zn at 1.96 Å (4 O), In at 2.11 Å (5 O), In at 2.13 Å (5 O), Zn at 2.32 Å (4 O)", "moved_from_there_Å": 0.08, "in_the_perfect_film_in_r²SCAN": {"C_Q_MHz": 2.28, "η": 0.11}, "C_Q_MHz": {"r²SCAN": 1.95, "LAK": 1.77, "HSE06": 2.07}, "η": {"r²SCAN": 0.64, "LAK": 0.68, "HSE06": 0.6}}, {"nucleus": "⁶⁷Zn of atom 69", "is": "the most changed metal within 4 Å", "neighbours": "O at 1.86, 1.87 and 1.94 Å; nearest metal Zn at 3.07 Å", "from_the_defect_Å": 2.03, "in_the_perfect_film": "O at 1.90, 1.93, 1.96 and 2.00 Å; nearest metal Zn at 2.89 Å", "moved_from_there_Å": 0.09, "in_the_perfect_film_in_r²SCAN": {"C_Q_MHz": 26.7, "η": 0.34}, "C_Q_MHz": {"r²SCAN": 57.1, "LAK": 58.0, "HSE06": 57.6}, "η": {"r²SCAN": 0.31, "LAK": 0.3, "HSE06": 0.34}}], "other_atoms_within_4_Å": {"columns": "the atom (and its neighbours), its distance from the defect in Å, C_Q in MHz in the perfect film in r²SCAN, the same here in r²SCAN, LAK and HSE06, and η here in r²SCAN", "rows": ["O 90 (In2Zn2) 1.53 1.42 2.90 2.78 2.93 0.55", "In 8 (6 O) 2.02 -201 213 208 225 0.79", "Zn 55 (3 O, was 4 O) 2.28 34.8 44.2 44.9 45.1 0.81", "O 163 (GaZn2) 2.66 5.29 5.81 5.36 5.99 0.44", "O 118 (In2Zn2) 2.71 2.29 -2.92 -2.78 -3.05 0.82", "O 144 (In2GaZn) 2.80 3.44 2.86 2.59 3.04 0.59", "O 129 (In2Zn2) 2.97 -2.92 2.53 2.48 2.66 0.99", "Zn 70 (4 O) 3.12 11.4 7.9 8.0 8.0 0.77", "Zn 59 (4 O) 3.17 -42.5 35.1 35.8 35.8 0.26", "O 75 (InGaZn) 3.28 4.37 4.34 4.05 4.51 0.65", "Zn 63 (4 O) 3.29 21.9 -22.2 -22.3 -23.6 0.64", "O 78 (In2Ga, was In2GaZn) 3.52 3.99 4.59 4.21 4.90 0.42", "In 17 (5 O) 3.54 290 -211 -208 -226 0.96", "O 76 (GaZn2) 3.56 4.75 4.63 4.18 4.82 0.37", "O 138 (Zn4) 3.74 2.38 -2.12 -2.00 -2.18 0.57", "Zn 54 (4 O) 3.92 38.2 39.0 39.6 39.5 0.52", "O 115 (InGaZn) 3.96 4.24 3.95 3.74 4.10 0.31"]}, "run_times": ["r²SCAN ground state, with core levels and field gradients, in VASP, 2 runs (167 to 168 atoms): 566 to 928 s each on 16 vCPUs (AMD EPYC, Intel Xeon).", "LAK ground state, with core levels and field gradients, in VASP (167 atoms): 1,170 s on 16 vCPUs (AMD EPYC).", "HSE06 ground state, with core levels and field gradients, in VASP (167 atoms): 3,058 s on 16 vCPUs (Intel Xeon)."]}